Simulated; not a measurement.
{"formula": "La2SnTe", "space_group": "R-3m", "property": "electric field gradients and quadrupole couplings", "method": {"name": "r²SCAN+rVV10", "program": "dft", "known_error": "In our tests on 74 crystals, 83 quadrupole couplings of various elements lay typically 10% from the measured ones, and within 25% four times in five, though small ones can be far off."}, "notes": ["The gradients are for atoms at rest. Vzz is the tensor's principal value of largest size. A coupling is the size of eQVzz/h, for the isotope's tabulated quadrupole moment Q (Stone, IAEA, INDC(NDS)-0833, 2021).", "Spin–orbit coupling is left out, which can move the gradients at and beside Sn and Te. In our tests it moved some heavy elements' by next to nothing, and Bi's in Bi₂Se₃ by over half."], "caution": "Some of these results are doubtful; see the notes after them.", "structure": {"cell": {"a": 4.625, "c": 22.687}, "sites": [["La", "6c", 0, 0, 0.2538], ["Sn", "3a", 0, 0, 0], ["Te", "3b", 0, 0, 0.5]], "relaxed_in": "r²SCAN+rVV10", "starting_structure": "a calculated one from the Alexandria database"}, "values": {"sites": {"La": {"Vzz_1e21_V_per_m2": 0.31, "asymmetry": 0.0, "Vzz_axis": "along c", "isotope": "139La", "quadrupole_coupling_size_MHz": 1.53, "highest_NQR_line_MHz": 0.328}, "Sn": {"Vzz_1e21_V_per_m2": 0.67, "asymmetry": 0.0}, "Te": {"Vzz_1e21_V_per_m2": -3.44, "asymmetry": 0.0}}}, "ground_state": {"method": "r²SCAN+rVV10", "program": "dft", "energy_above_hull_meV_per_atom": 21, "magnetic_order": "none"}, "notes_on_the_results": {"notes": ["At Sn and Te, a coarser mesh of k-points may change the gradient by up to a quarter, or by 0.04 × 10²¹ V/m² where it is small.", "The remaining notes are on the crystal's structure and ground state.", "Another structure of this formula, one from Alexandria in space group C2/c, lies 9 meV per atom below the crystal."]}, "run_times": {"this_property": ["r²SCAN+rVV10 single point with electric field gradients, 2 runs (4 atoms): 13 s (2,916 k-points) and 19 s (6,912 k-points) on 16 vCPUs."]}}